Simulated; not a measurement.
{"formula": "Rh2O3", "space_group": "R-3c", "property": "the formation energy and the cohesive energy", "method": {"name": "the RPA on formation and cohesion, starting from the crystal as relaxed in r²SCAN", "program": "VASP 6.6.1", "as_run": ["VASP calculated the energy by the RPA, with exact exchange, on r²SCAN's orbitals, for the structure that r²SCAN relaxed, and moved no atom."], "by_quantity": ["formation energy, cohesive energy: RPA"], "in_general": "Exact exchange plus correlation in the random-phase approximation (RPA), on r²SCAN's orbitals, for the relaxed crystal, its elements and most free atoms, without vibrations. It takes metals and magnets. In our tests it missed 41 measured formation enthalpies by 0.05 eV per atom on average, and r²SCAN by 0.07. Twelve light insulators' cohesive energies were 0.1 to 0.4 eV per atom below the measurements in Goldzak et al. (2022). VASP gives the exchange and correlation energies. In a second check, our DFT code repeats them for the crystal and most elements, but no free atom. Our own scripts combine and extrapolate runs with several cutoffs, k-meshes, boxes and frozen cores.", "caveats": ["In our tests the RPA bound most nonmagnetic oxides and fluorides too weakly, usually by under 0.1 eV per atom, and at worst by about 0.2.", "The error is judged from the changes with the k-mesh and from tests against a second program. The cohesive energy's error also has an allowance for the free atoms, which is largest, and partly a guess, for an open d shell. Both errors leave out the RPA's own error.", "The RPA's orbitals, r²SCAN's and not PBEsol's, were chosen here partly because they matched measured energies and volumes slightly better, in tests that may have included this crystal."]}, "notes": ["VASP calculated the energy by the RPA, with exact exchange, on r²SCAN's orbitals, for the structure that r²SCAN relaxed, and moved no atom.", "The error is judged from the changes with the k-mesh and from tests against a second program. The cohesive energy's error also has an allowance for the free atoms, which is largest, and partly a guess, for an open d shell. Both errors leave out the RPA's own error. Between two forms of one formula the elements cancel, which usually leaves an error of 0.01 to 0.025 eV per atom. The calculations went as far as 27 k-points for Rh₂O₃."], "structure": {"cell": {"a": 5.139, "c": 13.879}, "sites": [["Rh", "12c", 0, 0, 0.151], ["O", "18e", 0.2998, 0, 0.25]], "relaxed_in": "r²SCAN", "starting_structure": "a calculated one from the Materials Project"}, "values": {"formation_energy_by_the_RPA_in_eV_per_atom": -0.81, "cohesive_energy_by_the_RPA_in_eV_per_atom": 4.54}, "notes_on_the_results": {"notes": ["Formation energy by the RPA: −0.81 ± 0.03 eV per atom, from fcc Rh (space group Fm-3m) and O₂ molecules, whose energies were found beforehand. Solid Rh is as r²SCAN+rVV10 relaxed it.", "r²SCAN itself gives a formation energy of −0.887 eV per atom. In our tests the RPA bound most nonmagnetic oxides and fluorides too weakly, usually by under 0.1 eV per atom, and at worst by about 0.2.", "Cohesive energy by the RPA: 4.54 ± 0.11 eV per atom, from free atoms, without zero-point motion. For comparison, it gives 5.7 ± 0.3 for fcc Rh and 2.46 for O₂ molecules, in eV per atom.", "r²SCAN itself gives a cohesive energy of 4.77 eV per atom. On the same structure as the RPA, exact exchange alone gives 0.8 eV per atom."], "on_the_method": {"uncertainty_of_the_calculation": {"formation energy": "0.03 eV per atom", "cohesive energy": "0.11 eV per atom"}}}, "run_times": {"this_calculation": ["Choice of k-meshes: 2 s on 4 vCPUs (AMD EPYC).", "VASP, r²SCAN ground state, 4 runs (10 atoms): from 27 s (3×3×3 k-mesh) to 57 s (2×2×2 k-mesh) on 16 vCPUs, summing to 3.0 min.", "VASP, RPA@r²SCAN total energy with its ground state (10 atoms, 2×2×2 k-mesh, 540 eV cutoff, all bands, 360 eV response cutoff): 23 min on 32 vCPUs (AMD EPYC).", "VASP, RPA@r²SCAN total energy at reduced cutoffs with its ground state, 3 runs (10 atoms, 400 eV cutoff, bands to 220 eV, 150 eV response cutoff): from 3.5 min (2×2×2 k-mesh) to 7.2 min (3×3×3 k-mesh) on 16 vCPUs, summing to 15 min.", "Together these used 17 vCPU-hours."]}}